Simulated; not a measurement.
{"formula": "ZnInGaO4", "space_group": "R3m", "property": "point defect", "of": {"defect": "Bi on Zn's site"}, "method": {"name": "HSE06 supercell at one k-point, with the atoms relaxed from where r²SCAN left them after a search in PBEsol, and corrected for its size, with r²SCAN's changes of energy in a larger supercell of 175 atoms", "program": "VASP 6.6.1, with our DFT code for the band gap and the permittivities, and pydefect 0.10.1 for the correction", "known_error": "This sort of defect wasn't checked systematically, but donors' levels deeper than 0.1 eV were 0.3 eV from measured ones on average, and anion vacancies' 0.5 eV; those tests had no larger supercell and no relaxation in the hybrid. This method failed a later check on impurities of many sorts, though it would have passed without the cases in Ge. It missed 11 of 52 measured levels, and we allowed at most a fifth. With each missed one put at a band edge, it was off by 17% of the gap on average, and a guess of mid-gap by 24%. That leaves out 54 more, which it hadn't settled or hadn't been run for. Of the 33 in hosts other than Ge it missed 2, and was off by 9%, against that guess's 24%."}, "notes": ["Charges from +3 to +1 were calculated, in a supercell of 63 atoms whose images lie 9.9 Å apart. There, at one mean-value k-point, away from Γ, VASP relaxed twelve defect structures with PBEsol, and then, with r²SCAN, the best at each charge that the defect held. A relaxation stops, often at its first step in the second functional, once it is predicted to gain under 4 meV more in the first or 8 meV in the second, and that gain is counted. One that runs out of steps may have up to 50 meV left. The size correction (after Kumagai and Oba) uses a static permittivity of 9.4 to 13.0 by axis.", "Only the nearest neighbours are listed, so longer bonds may be left out.", "The remaining notes are on the crystal's structure and ground state.", "The gap of an oxide of Zn, Cd, In or tetravalent Sn in r²SCAN is often half the real one."], "caution": "Some of these results are doubtful; see the notes after them.", "values": {"host_band_gap_eV": 3.03, "stable_charges": [3, 2, 1, 0], "further_charges_may_be_stable": true, "transition_levels": [{"charges": "+3/+2", "above_valence_band_eV": 0.67, "below_conduction_band_eV": 2.35}, {"charges": "+2/+1", "above_valence_band_eV": 1.07, "below_conduction_band_eV": 1.96}, {"charges": "+1/0", "above_valence_band_eV": 3.0, "below_conduction_band_eV": 0.03, "kind": "shallow donor"}], "capture_of_a_carrier": {"charge_before": 2, "captures": "electron", "zero_phonon_line_eV": 1.96, "relaxation_energy_eV": 0.8, "mean_phonon_energy_meV": 67, "huang_rhys_factor": 12.0, "classical_barrier_to_nonradiative_capture_eV": 0.41, "emission_peak_if_radiative_eV": 1.15, "emission_width_at_300_K_eV": 0.59}}, "structure": {"cell": {"a": 3.311, "c": 25.764}, "sites": [["Zn", "3a", 0, 0, 0], ["In", "3a", 0, 0, 0.2157], ["Ga", "3a", 0, 0, 0.4316], ["O", "3a", 0, 0, 0.0977], ["O", "3a", 0, 0, 0.3553], ["O", "3a", 0, 0, 0.5074], ["O", "3a", 0, 0, 0.9235]], "relaxed_in": "r²SCAN", "starting_structure": "a calculated one from the Materials Project"}, "ground_state": {"method": "r²SCAN", "program": "our DFT code", "energy_above_hull_meV_per_atom": 22, "magnetic_order": "none"}, "notes_on_the_results": {"notes": ["VASP then relaxed the perfect cell and three of the defect's structures in HSE06, on the same lattice. The perfect cell's atoms moved by up to 0.02 Å, which gained 0.02 eV, and the defect's structures were given the same moves beforehand. The valence-band top is the perfect cell's highest level, moved by r²SCAN's step from its k-point to the true top. The gap of 3.03 eV is HSE06's by our DFT code on r²SCAN's structure, plus the 0.02 eV by which relaxing widened it at the cell's k-point.", "With r²SCAN, VASP also relaxed the states that are stable or nearly so in a larger supercell, of 175 atoms whose images lie 12.8 Å apart, and corrected them likewise. That changed their energies by −0.20 eV at +3, −0.11 eV at +2 and −0.09 eV at +1. HSE06 wasn't run in that cell, and its energies at those charges are given the same changes.", "As the Fermi level rises through the gap, the defect's charge goes from +3 to +2, then +1, then 0. (+3/+2) lies 0.67 eV above the valence-band top and 2.35 eV below the conduction-band bottom. (+2/+1) lies 1.07 eV above the valence-band top and 1.96 eV below the conduction-band bottom. (+1/0) is shallow: no supercell had that charge, and a hydrogen-like model with a calculated band mass of 0.23 free-electron masses binds it by roughly 0.029 eV. No negative state was found to be stable in the gap.", "Counting from the valence-band top, the study from r²SCAN's energies, in HSE06's gap of 3.01 eV on r²SCAN's structure, has (+3/+2) at 0.65 eV; (+2/+1) at 1.13 eV; (+1/0) shallow, about 0.029 eV from the conduction-band bottom by a hydrogen-like model.", "At a charge of +3, it has 5 O at 2.01 to 2.27 Å, where Zn had 4 O at 1.99 Å. At a charge of +2, with one unpaired electron and 87% of the atoms' spin on four O and one Bi, it has 5 O at 2.11 to 2.37 Å, where Zn had 5 O at 1.98 to 2.53 Å. At a charge of +1, it has 5 O at 2.19 to 2.43 Å, where Zn had 5 O at 1.98 to 2.53 Å.", "The defect's own relaxation in HSE06 gained 0.05 eV at +3, 0.03 eV at +2 and 0.02 eV at +1.", "At a charge of +2 the defect can capture an electron from the conduction-band bottom, which frees 1.96 eV. The atoms then move, by 1.5 amu^½ Å in mass-weighted distance, and give 0.80 eV to phonons, so the emission peaks at 1.15 eV. Of that relaxation, 0.30 eV is the correction for the cell's size, mostly for the ions' polarisation beyond it. The motion and its forces are only those within the cell. By the forces that set off that motion, the phonons' mean energy is 67 meV, and so the Huang–Rhys factor is 12. That makes the band 0.55 eV wide at half its height in the cold, and 0.59 eV at 300 K. The two states' parabolas cross 0.41 eV up, which is the classical barrier to capture without light. Any error in HSE06's gap passes into these energies. Stiff modes rule the phonons' mean energy, so the Huang–Rhys factor is a lower bound. In our one test, HSE06 put the emission of C in GaN 0.6 eV too low.", "Spin–orbit coupling is left out, and could move a level in the 6p shell of Bi by half an eV or more, though hardly one in its 6s shell. No run was made at a charge of 0, so a deeper state there isn't ruled out. No run was made at a negative charge, since the search stops where PBEsol shows no level of the defect's own for more electrons, so such a state isn't ruled out. No search was made for a distortion that traps its electron on the host's atoms, and one so light is taken to stay free.", "A shallow level's depth isn't the hybrid's own, since the model takes its mass and permittivity from the study in r²SCAN. HSE06 often makes so wide a gap too narrow, by a few tenths of an eV or, in the widest, by over 2 eV, so levels may lie further from one edge or both than is given, and one just inside the true gap may be missed.", "The functionals r²SCAN, HSE06 and DD-RSH-CAM agree that this defect can turn positive (a donor level), and that it is stable at a charge of +3, +2, +1 and 0. A level counts here however deep it is, and needn't dope the crystal. Further charges may be stable in each. Of the levels that can be compared, (+3/+2) differs most: r²SCAN, HSE06 and DD-RSH-CAM put it 22%, 22% and 38% of the way up their gaps, and differ by 16% of the gap. These results aren't independent: each hybrid starts from r²SCAN's structures and spins and tries no other charge, and r²SCAN takes HSE06's band edges.", "Across a series of dopants on Zn's site in this crystal, r²SCAN, HSE06 and DD-RSH-CAM mostly agree on the trend of the levels that all three give as values. Among 15 dopants, 74 pairs of those levels have the same charges and lie at least 5% of the gap apart in some functional, and all three put 62 of these pairs in the same order. That leaves out any level that one of them doesn't settle, on which they may agree less. On whether a dopant can turn positive, negative, both or neither anywhere in the gap, they agree for 13 of the 15 whose stable charges all three give."]}, "run_times": {"this_property": ["Our DFT code, r²SCAN single point (7 atoms, 121 k-points): 4 s on 4 vCPUs (AMD EPYC).", "Our DFT code, HSE06 single point with band energies (7 atoms, 121 k-points, bands at 3 k-points): 31 s on 16 vCPUs (AMD EPYC).", "Our DFT code, r²SCAN single point with band energies (7 atoms, 432 k-points, bands at 4 k-points): 5 s on 4 vCPUs (AMD EPYC).", "Our DFT code, r²SCAN DFPT Γ-point phonons, permittivity and Born charges with their ground state (7 atoms, 256 k-points, further k-points of its own for the field's response): 15 s on 16 vCPUs (AMD EPYC).", "pydefect, finite-size charge corrections, 23 runs: 2 to 3 s each on 4 vCPUs (AMD EPYC), summing to 51 s.", "Its runs, timed or not, include those on the perfect crystal, and the semilocal search for the defect's structures."]}}